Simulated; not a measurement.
{"formula": "Y5Ag", "space_group": "C2/m", "property": "magnetic ground state among collinear orders", "method": {"name": "r²SCAN", "program": "dft", "known_error": "On metals with no moment on V to Ni or in an f shell in our tests, it told rightly whether a magnet has a net moment or is an antiferromagnet in 4 of 7, gave moments to 7 of 18 that have no magnetic order, and made weak magnets' moments several times too large. Its competing phases and elements may have used any of our builds. Put on one zero, their energies agreed within 0.13 meV per atom in nine of ten, but about one magnetic run in fifty ended in another state."}, "notes": ["The moments are spins alone, and a site's is that within a sphere whose radius is about 0.4 of its atom's shortest bond.", "A label such as Y1 counts that element's sites, in the structure's order.", "The polarisation is averaged over about 0.1 eV.", "r²SCAN can give a metal moments that are too large, or that the real one lacks, and can choose the wrong order."], "caution": "Some of these results are doubtful; see the notes after them.", "values": {"magnetic_order": "ferromagnetic", "kind_of_order_is_decided_in_this_method": true, "net_moment_μB_per_formula_unit": 1.23, "magnetisation_T": 0.079, "site_moments_μB": {"Y1": 0.46, "Y2": 0.17, "Y3": -0.08}, "spin_polarisation_at_fermi_level_percent": 22, "list_of_orders": [{"order": "parallel spins", "energy_meV_per_magnetic_atom": 0}, {"order": "spins opposed in all of the Y1–Y1 pairs at 6.45 Å (0.3 μB on only 1/3 of the Y)", "energy_meV_per_magnetic_atom": 26}, {"order": "spins opposed in all of the Y2–Y2 pairs at 5.29 Å and none of the Y1–Y1 pairs at 6.45 Å (0.2 μB on only 2/3 of the Y)", "energy_meV_per_magnetic_atom": 31}]}, "structure": {"cell": {"a": 12.352, "b": 3.698, "c": 8.66, "beta": 112.72}, "sites": [["Y", "2a", 0, 0, 0], ["Y", "4i", 0.3283, 0, 0.1999], ["Y", "4i", 0.3609, 0, 0.6365], ["Ag", "2c", 0, 0, 0.5]], "relaxed_in": "r²SCAN", "starting_structure": "a calculated one from the Alexandria database"}, "ground_state": {"method": "r²SCAN", "program": "dft", "energy_above_hull_meV_per_atom": 61}, "notes_on_the_results": {"notes": ["By their coarse meshes of k-points, the list's energies can be several meV off.", "Another structure of this formula, one from Alexandria in space group P4/mmm, lies 12 meV per atom below the crystal.", "This is the lowest state found from 15 collinear starts. The list's distances and energies, per magnetic atom, are from rougher runs with fewer k-points, on the structure relaxed from parallel spins. With the two compared states relaxed and with the full k-points, the best other state lies 25 meV per magnetic atom higher. The list leaves out further states, from +38 up. The atoms that count as magnetic here are 1/5 of the Y."]}}